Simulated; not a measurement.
{"formula": "ScWO4", "space_group": "Cmmm", "property": "effective masses", "method": {"name": "r²SCAN+U without spin–orbit coupling or phonons, as the bare bands' conductivity masses, averaged over each edge's carriers at 300 K", "program": "The DFT code and BoltzTraP2 26.3.1", "known_error": "We have no test on magnets, whose masses depend strongly on the functional and the U."}, "notes": ["A carrier's mass is the harmonic mean over directions.", "The distance to the next band is the least at one k-point, among the states within 0.1 eV of the edge.", "Spin–orbit coupling on its heavy atoms can change the masses markedly.", "The moments are held in their order, which a real crystal may have lost at 300 K. Another order, even of nearly the same energy, can halve or double a heavy mass.", "Values are capped at 50 mₑ. A heavier mass is only rough, and the interpolation's noise can make it far too light.", "The magnetic cell is 4 times as large as the crystal's primitive cell. That folds the bands, so the next band can be the same one, brought from another wavevector.", "These masses can depend strongly on the U, and with the same U two codes differed by a quarter in one of our tests. Real carriers in such a crystal may hop as small polarons, which are left out.", "The remaining notes are on the crystal's structure and ground state.", "The gap in r²SCAN+U may be too narrow, but a U on Mo or W can also open a gap in a crystal that is really a metal.", "The magnetic orders were compared without spin–orbit coupling, which is strong on W, and can change which is lowest.", "r²SCAN+U can choose the wrong magnetic order, or give one to a crystal that really has none.", "A U can give moments to a compound with one d electron that really has none, as it does the metal SrVO₃, and VO₂, whose ions really pair."], "caution": "The crystal's structure or ground state is in some doubt; see the notes after the results.", "structure": {"cell": {"a": 6.546, "b": 6.709, "c": 3.197}, "sites": [["Sc", "2a", 0, 0, 0], ["W", "2c", 0.5, 0, 0.5], ["O", "4h", 0.2096, 0, 0.5], ["O", "4i", 0, 0.3135, 0]], "relaxed_in": "r²SCAN+U (U = 3 eV on W)", "starting_structure": "a calculated one, made by putting other elements into a structure from the Materials Project or the Crystallography Open Database and relaxing it with the learned potential PET-OMat"}, "values": {"electron_mass_mₑ": 1.3, "electron_masses_by_direction_mₑ": {"along a": 0.66, "along c": 1.3, "along b": "over 50"}, "electron_density_of_states_mass_mₑ": 3.0, "effective_density_of_conduction_states_at_300_K_per_cm3": 1.3e+20, "distance_to_the_next_conduction_band_of_its_spin_eV": 0.0, "hole_mass_mₑ": 1.6, "hole_masses_by_direction_mₑ": {"along c": 0.58, "along b": 8.3, "along a": "over 50"}, "hole_density_of_states_mass_mₑ": 9.9, "effective_density_of_valence_states_at_300_K_per_cm3": 7.8e+20, "distance_to_the_next_valence_band_of_its_spin_eV": 0.0}, "ground_state": {"method": "r²SCAN+U", "program": "dft", "energy_above_hull_meV_per_atom": 0, "magnetic_order": "antiferromagnetic"}, "notes_on_the_results": {"notes": ["Electrons: 0.66 mₑ along a, 1.31 along c and 90 along b, with a harmonic mean of 1.31. Their density-of-states mass, with all bands and valleys, is 3.03 mₑ. At the edge's own wavevector, the next band of its spin lies 0.02 eV higher. Among the states within 0.1 eV of the edge, that vertical distance falls to zero.", "Holes: 0.58 mₑ along c, 8.33 along b and 360 along a, with a harmonic mean of 1.61. Their density-of-states mass, with all bands and valleys, is 9.92 mₑ. At the edge's own wavevector, the next band of its spin lies 0.01 eV lower. Among the states within 0.1 eV of the edge, that vertical distance falls to zero.", "The remaining notes are on the crystal's structure and ground state.", "A U works against bonds between atoms of Mo or W, and favours moments in their place: in our tests with r²SCAN, it removed the pairs of MoO₂'s measured structure, and took the real La₂Mo₂O₇ from 9 to 67 meV per atom above the hull. Here such atoms have moments and lie near enough to bond, so those moments, the structure and any gap may be false, and the crystal may seem more stable than it is."]}, "run_times": {"this_property": ["r²SCAN+U single point with band energies, 7 runs (24 atoms, 128 k-points, spin-polarised): from 10 s (bands at 2 k-points) to 76 s (bands at 320 k-points) on 16 vCPUs (AMD EPYC), summing to 5.5 min.", "BoltzTraP2, band interpolation and Boltzmann transport (24 atoms, 12 bands, 665 irreducible k-points): 24 s on 4 vCPUs (AMD EPYC).", "Together these used 90 vCPU-minutes."]}}